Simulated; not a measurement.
{"material": "amorphous SiO₂/largely crystalline HfO₂ with an oxide layer of 50% Bi and 50% Sn, at 3.6×10¹⁴ cations/cm²", "family": "thinner and thicker dipole layers between amorphous silica and largely crystalline hafnia", "design": {"dopant": "Bi", "codopant": "Sn", "share": 50, "cations": 4}, "added_cations_1e14_per_cm2": {"Bi": 1.81, "Sn": 1.81}, "method": "Learned potentials made this structure. NEP89 quenched the two films, and PET-MAD relaxed them, and then, with every mass set to 25 u, melted the middle of the stack at 5000 K, held it at 3200 K for 4.5 ps, cooled it to 1400 K in 9 ps and then to 100 K, and relaxed it. r²SCAN at 500 eV (PAW, Γ point, dipole correction) then relaxed it for up to 12 steps, towards 0.12 eV/Å. Atoms tagged 0 stayed where the potentials put them, and those tagged 2 moved as one body. The undoped stacks' and crystalline oxides' values were calculated beforehand in the DFT code, with the same PAW files. A threshold shift is the vacuum step of a blank, which is the same stack with a layer of HfO₂, less this stack's. The blank's layer has as many cations as this one. What HSE06 adds to the blank is taken from a blank with eight. No cell was tested for whether bonds still join the silica to the hafnia.", "check_against_measurements": "At this dose the method failed its check. With La, Al and Y, mean shifts from the blank were 0.165 V off, where predicting no shift gives 0.166, though the three came out in the measured order. From the stack with no layer, which wasn't the check's zero, they were 0.05 V off. The measured values were interpolated or scaled from other doses, and the other elements and quantities are unchecked at this one. No measured shift was compared for Bi. No measured shift was compared for Sn.", "limits": "There is no silicon channel, gate metal or fixed charge, and the layer was put at the interface by hand. The potentials have no explicit long-range electrostatics. PET-MAD's energies favour large dipoles more than r²SCAN's do, so it probably exaggerates differences between layers. The slab's free faces can set its gap. The melt's height is fixed by an assumed volume for each oxide, which the added thickness mostly repeats.", "note": "This is one small glass. Its step scatters from glass to glass by 0.6 to 1.2 V, depending on the layer, so only the mean of many is a prediction. A state's shares are as the DFT code divides it among the atoms, and another division would give other shares.", "zero_of_the_shifts": "The blank only adds HfO₂ to HfO₂, which should shift nothing, yet its vacuum step lies 0.21 ± 0.05 V from that of the stack with no layer, for an unknown cause. So the zero of these shifts is unsure by about that much, and those from the blank were mostly more negative than the measured ones. This layer's mean shift is negative from the blank and positive from the stack with no layer, so the calculation doesn't show which way it moves a threshold.", "threshold_shift_of_all_cells_V": {"mean": -0.192, "standard_error": 0.061, "cells": 123, "mean_from_the_stack_with_no_layer": 0.01}, "r2SCAN": {"vacuum_step_hafnia_less_silica_eV": -0.47, "slab_gap_eV": 3.642, "highest_filled_state_shares": {"O": 0.95, "Si": 0.0, "Hf": 0.05, "Sn": 0.0, "Bi": 0.0}, "lowest_empty_state_shares": {"O": 0.54, "Si": 0.07, "Hf": 0.07, "Sn": 0.24, "Bi": 0.08}, "threshold_shift_V": 0.178, "largest_force_left_eV_per_angstrom": 0.079, "dopants": {"Bi": {"effective_coordination_number": 3.26, "oxygen_bond_angstrom": 2.136, "share_of_its_oxygens_on_Si": 0.25, "share_of_its_oxygens_on_Hf": 0.88}, "Sn": {"effective_coordination_number": 4.94, "oxygen_bond_angstrom": 2.009, "share_of_its_oxygens_on_Si": 0.4, "share_of_its_oxygens_on_Hf": 0.6}}, "Si_O_Si_bridges": 44, "oxygens_on_one_Si": 8, "O_O_bonds": 0}, "structure_from_the_learned_potentials": {"cell_angstrom": [10.5, 10.5, 28.0], "elements": "O O O O Si O O Si O Si O Si O O O O O Si Si O O Si Si Si O Si O O O Si O O O Si Si O O O Si O Si O O Si O Si O O Si O O O O O Si O O O O O O Si O Si Si O O O Si O O Si O O Hf O O O O O Hf O Hf Hf O O O Hf Hf O Hf Hf O O Hf Hf O O O O O O O O O Hf O O Hf Hf O O O O O O O Hf O O O Hf Hf Hf O Hf Hf O O O Hf O O O Hf O O O Hf O Hf O Hf O O Sn O O O O Bi Sn O O Bi", "tags": "11101010110011101010101001111111010100000111000000000001100111001111000111221212221211212222211111112212122121221211212111211122221221122111212211111111111", "positions_angstrom": [[2.53, 5.924, 11.549], [7.692, 8.268, 9.718], [9.856, 2.281, 12.116], [5.884, 2.443, 5.566], [0.789, 1.763, 11.569], [0.564, 1.267, 5.48], [7.162, 1.776, 12.056], [8.22, 1.629, 8.366], [8.769, 5.969, 9.445], [3.704, 5.407, 10.536], [4.979, 0.571, 7.331], [3.121, 4.092, 7.748], [6.123, 9.81, 11.866], [0.541, 9.4, 9.806], [0.934, 8.015, 12.047], [8.508, 2.124, 5.326], [9.267, 9.614, 11.783], [9.2, 8.319, 5.943], [1.469, 8.314, 9.05], [8.0, 7.351, 5.337], [5.699, 0.974, 9.898], [5.835, 0.018, 8.584], [8.285, 3.579, 16.062], [1.862, 1.843, 8.843], [3.276, 1.653, 5.697], [4.356, 7.837, 9.11], [8.5, 1.987, 9.878], [3.14, 4.979, 9.093], [10.386, 5.536, 11.559], [1.082, 6.575, 11.235], [8.173, 4.128, 11.33], [0.994, 6.88, 9.65], [7.012, 6.582, 7.614], [8.828, 5.567, 11.014], [3.934, 6.487, 6.235], [2.985, 8.554, 9.58], [9.583, 1.3, 7.562], [5.411, 6.386, 5.541], [4.66, 1.943, 6.515], [0.157, 7.94, 5.294], [6.974, 6.236, 6.012], [1.089, 0.228, 12.012], [3.197, 1.944, 9.81], [8.429, 2.538, 11.379], [1.915, 0.639, 7.751], [9.534, 1.0, 5.959], [1.792, 3.168, 7.88], [2.84, 7.321, 5.376], [8.152, 7.243, 8.574], [7.395, 0.229, 8.178], [2.162, 9.77, 5.49], [4.149, 7.168, 7.677], [7.429, 4.682, 5.694], [3.195, 5.057, 6.46], [1.643, 8.293, 5.873], [4.582, 1.607, 12.136], [4.718, 6.669, 10.227], [9.048, 9.944, 5.692], [7.467, 2.858, 7.608], [2.525, 6.041, 15.189], [4.263, 4.032, 11.199], [5.923, 0.858, 11.497], [4.41, 3.12, 7.605], [1.981, 0.748, 6.106], [3.54, 2.562, 11.286], [0.68, 1.818, 9.936], [5.416, 9.019, 8.929], [2.082, 2.66, 12.035], [7.337, 3.072, 6.0], [9.196, 7.953, 7.546], [1.437, 8.235, 7.47], [0.305, 9.434, 11.426], [5.834, 0.411, 14.689], [0.571, 8.605, 18.979], [2.165, 0.542, 22.278], [0.413, 6.941, 22.703], [9.539, 10.359, 17.638], [2.169, 9.789, 20.694], [8.592, 8.213, 16.207], [5.666, 9.796, 20.691], [9.164, 0.543, 22.276], [5.666, 7.269, 20.892], [2.304, 9.588, 18.46], [5.665, 0.546, 22.275], [7.558, 4.596, 17.134], [5.307, 2.76, 16.846], [5.665, 2.019, 20.885], [5.39, 2.46, 14.889], [7.416, 8.383, 21.174], [7.416, 4.5, 22.648], [5.665, 5.795, 22.279], [0.417, 3.128, 21.176], [3.917, 4.5, 22.651], [7.017, 0.687, 18.611], [7.451, 9.741, 15.219], [8.822, 1.362, 18.734], [4.093, 0.267, 17.781], [0.771, 2.469, 14.921], [4.444, 4.108, 14.437], [2.043, 3.81, 16.898], [0.415, 4.498, 22.648], [9.166, 7.264, 20.882], [7.302, 3.196, 14.876], [7.418, 6.943, 22.701], [4.858, 5.501, 17.37], [7.416, 3.133, 21.174], [2.165, 7.261, 20.888], [9.624, 4.5, 15.742], [3.914, 8.381, 21.178], [9.194, 4.532, 18.601], [7.416, 9.75, 22.649], [0.414, 9.748, 22.645], [3.984, 8.612, 19.096], [2.166, 2.011, 20.887], [8.806, 0.557, 14.987], [4.017, 3.088, 19.013], [3.913, 6.941, 22.706], [5.677, 4.06, 18.353], [9.167, 2.014, 20.887], [7.567, 3.248, 19.131], [10.431, 3.043, 19.027], [3.157, 2.208, 17.375], [3.915, 3.132, 21.176], [1.125, 4.361, 15.331], [3.514, 8.794, 14.253], [1.788, 8.085, 14.906], [2.165, 5.792, 22.28], [5.665, 4.547, 20.693], [3.915, 1.691, 22.702], [3.917, 9.75, 22.652], [4.188, 10.02, 15.671], [7.414, 1.693, 22.7], [9.163, 9.792, 20.691], [3.58, 1.453, 15.456], [5.751, 9.65, 18.566], [9.166, 4.541, 20.69], [0.415, 1.69, 22.706], [9.644, 6.359, 18.192], [0.055, 0.849, 15.864], [7.431, 8.44, 18.992], [9.165, 5.794, 22.274], [0.224, 6.673, 14.607], [0.416, 8.378, 21.174], [2.168, 4.54, 20.695], [8.064, 6.612, 11.996], [7.632, 8.546, 11.689], [7.596, 8.435, 13.755], [5.862, 9.152, 16.557], [0.751, 9.742, 15.006], [8.96, 2.374, 16.949], [4.609, 5.98, 15.344], [9.253, 8.321, 18.135], [2.61, 8.714, 16.663], [1.594, 0.858, 17.544], [8.674, 6.626, 14.73]]}, "structure_after_r2SCAN": {"cell_angstrom": [10.5, 10.5, 28.0], "elements": "O O O O Si O O Si O Si O Si O O O O O Si Si O O Si Si Si O Si O O O Si O O O Si Si O O O Si O Si O O Si O Si O O Si O O O O O Si O O O O O O Si O Si Si O O O Si O O Si O O Hf O O O O O Hf O Hf Hf O O O Hf Hf O Hf Hf O O Hf Hf O O O O O O O O O Hf O O Hf Hf O O O O O O O Hf O O O Hf Hf Hf O Hf Hf O O O Hf O O O Hf O O O Hf O Hf O Hf O O Sn O O O O Bi Sn O O Bi", "tags": "11101010110011101010101001111111010100000111000000000001100111001111000111221212221211212222211111112212122121221211212111211122221221122111212211111111111", "positions_angstrom": [[2.525, 5.916, 11.528], [7.664, 8.263, 9.7], [9.835, 2.262, 12.087], [5.884, 2.443, 5.566], [0.761, 1.705, 11.566], [0.564, 1.267, 5.48], [7.145, 1.749, 12.002], [8.22, 1.629, 8.366], [8.772, 5.959, 9.415], [3.707, 5.407, 10.525], [4.979, 0.571, 7.331], [3.121, 4.092, 7.748], [6.062, 9.813, 11.766], [0.484, 9.335, 9.831], [0.833, 7.918, 12.059], [8.508, 2.124, 5.326], [9.193, 9.532, 11.822], [9.2, 8.319, 5.943], [1.448, 8.298, 9.053], [8.0, 7.351, 5.337], [5.669, 1.017, 9.862], [5.835, 0.018, 8.584], [7.704, 3.284, 15.834], [1.862, 1.843, 8.843], [3.276, 1.653, 5.697], [4.341, 7.841, 9.112], [8.517, 1.981, 9.864], [3.138, 4.98, 9.087], [10.406, 5.42, 11.472], [1.062, 6.51, 11.195], [8.143, 4.106, 11.312], [0.993, 6.846, 9.619], [7.012, 6.582, 7.614], [8.841, 5.518, 10.971], [3.934, 6.487, 6.235], [2.963, 8.545, 9.585], [9.583, 1.3, 7.562], [5.411, 6.386, 5.541], [4.66, 1.943, 6.515], [0.157, 7.94, 5.294], [6.974, 6.236, 6.012], [1.024, 0.166, 12.012], [3.189, 1.962, 9.811], [8.408, 2.518, 11.362], [1.915, 0.639, 7.751], [9.534, 1.0, 5.959], [1.792, 3.168, 7.88], [2.84, 7.321, 5.376], [8.152, 7.243, 8.574], [7.395, 0.229, 8.178], [2.162, 9.77, 5.49], [4.149, 7.168, 7.677], [7.429, 4.682, 5.694], [3.195, 5.057, 6.46], [1.643, 8.293, 5.873], [4.558, 1.61, 12.14], [4.72, 6.67, 10.224], [9.048, 9.944, 5.692], [7.467, 2.858, 7.608], [1.932, 5.726, 14.933], [4.251, 4.028, 11.192], [5.898, 0.866, 11.456], [4.41, 3.12, 7.605], [1.981, 0.748, 6.106], [3.506, 2.574, 11.292], [0.683, 1.769, 9.932], [5.395, 9.027, 8.93], [2.051, 2.604, 12.04], [7.337, 3.072, 6.0], [9.196, 7.953, 7.546], [1.437, 8.235, 7.47], [0.229, 9.369, 11.451], [5.293, 0.098, 14.548], [-0.044, 8.297, 18.764], [1.539, 0.241, 22.062], [-0.214, 6.639, 22.486], [8.917, 10.047, 17.414], [1.542, 9.487, 20.477], [7.987, 7.885, 16.041], [5.04, 9.495, 20.474], [8.538, 0.242, 22.06], [5.039, 6.968, 20.675], [1.695, 9.266, 18.243], [5.039, 0.244, 22.058], [6.982, 4.304, 16.901], [4.687, 2.46, 16.634], [5.039, 1.718, 20.668], [4.792, 2.137, 14.669], [6.79, 8.081, 20.958], [6.79, 4.199, 22.431], [5.039, 5.494, 22.062], [-0.21, 2.827, 20.96], [3.29, 4.198, 22.434], [6.408, 0.369, 18.361], [6.9, 9.458, 15.109], [8.203, 1.062, 18.51], [3.49, -0.048, 17.575], [0.251, 2.151, 14.736], [3.831, 3.784, 14.225], [1.493, 3.513, 16.695], [-0.211, 4.197, 22.431], [8.54, 6.963, 20.665], [6.692, 2.893, 14.672], [6.792, 6.641, 22.484], [4.265, 5.195, 17.126], [6.79, 2.831, 20.957], [1.539, 6.96, 20.671], [9.05, 4.179, 15.456], [3.288, 8.079, 20.961], [8.583, 4.218, 18.395], [6.789, 9.449, 22.432], [-0.212, 9.447, 22.428], [3.362, 8.3, 18.88], [1.539, 1.71, 20.67], [8.234, 0.269, 14.782], [3.408, 2.776, 18.793], [3.287, 6.64, 22.49], [5.056, 3.755, 18.134], [8.54, 1.713, 20.67], [6.942, 2.946, 18.904], [9.812, 2.729, 18.81], [2.578, 1.881, 17.154], [3.288, 2.83, 20.959], [0.582, 4.041, 15.135], [2.987, 8.464, 14.053], [1.219, 7.789, 14.664], [1.539, 5.49, 22.063], [5.038, 4.246, 20.476], [3.288, 1.39, 22.486], [3.29, 9.448, 22.435], [3.619, 9.686, 15.475], [6.788, 1.392, 22.483], [8.537, 9.491, 20.474], [3.001, 1.115, 15.233], [5.135, 9.332, 18.364], [8.54, 4.24, 20.473], [-0.211, 1.388, 22.489], [9.039, 6.046, 17.979], [-0.502, 0.537, 15.653], [6.811, 8.119, 18.786], [8.539, 5.493, 22.057], [-0.395, 6.48, 14.425], [-0.21, 8.076, 20.957], [1.541, 4.239, 20.478], [8.107, 6.58, 11.944], [7.54, 8.502, 11.661], [7.086, 8.192, 13.607], [5.262, 8.805, 16.377], [0.198, 9.465, 14.76], [8.372, 2.084, 16.734], [4.018, 5.664, 15.106], [8.641, 8.001, 17.947], [1.999, 8.409, 16.44], [0.994, 0.538, 17.316], [8.09, 6.315, 14.543]]}, "run_times": ["melt and quench of 2 cells with the learned potential PET-MAD, 64 runs (155 atoms): 1,879 to 5,284 s each on 4 vCPUs (AMD EPYC, Intel Xeon).", "r²SCAN relaxation, 128 runs (155 atoms): 81 to 1,087 s each on 16 vCPUs (AMD EPYC, Intel Xeon).", "HSE06 single point, 4 runs (155 atoms): 502 to 830 s each on 16 vCPUs (AMD EPYC, Intel Xeon)."]}